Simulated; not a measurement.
{"subject": "Segregation of Ir to the coincidence interface of Cu(111) with β-Si3N4(0001)", "series": ["Guests at the coincidence interface of Cu(111) with β-Si3N4(0001), in which the guest changes", "Ir at the interfaces of Cu (fcc), in which the other material or the faces that meet changes"], "method": "Plane-wave PAW r²SCAN, at a cutoff of 570 eV, with no spin–orbit coupling, zero-point energy or entropy. The periodic cell has 116 sites and one guest for every 0.50 nm² of the interface, 7.6 Å from its images. Its size is fixed, and its second interface, whose atoms are held, is 14.0 Å away across the Cu. The learned potential PET-MAD proposed forms at the interface from 20 starts. r²SCAN relaxed 6 of those forms, mostly the likeliest to be lowest. The perfect crystal, in a cell of 108 sites, was searched likewise. The starts had the guest both on sites and in holes, and an atom that it replaces goes to the perfect crystal. A guest beside a vacancy wasn't tried, and a large one may lie lower there. Nor was it tried on the sites of the Si3N4 or inside that, where it may lie lower. Relaxations ran to 0.015 eV/Å, looser than the program's default, on 6 k-points with a Gaussian smearing of 0.25 eV. Each energy is a single point on 42 k-points, at a smearing of 0.15 eV, with a search for lower electronic states, extrapolated to no smearing. In those the program solves a few k-points and interpolates to the rest, which isn't its default, and the search's trials take a coarser mesh. The other cells' meshes are about as dense. The other methods are such single points on r²SCAN's lowest structures, scaled to their own volume of Cu: PBEsol (480 eV, lengths × 0.9964) and RPBE (480 eV, lengths × 1.0269). Neighbours are an element's atoms up to 1.25 times as far as its nearest. A segregation energy is a form's energy less that of the guest's lowest form in the perfect crystal, so a negative one means that the interface binds it. Whether the guest would dissolve or precipitate isn't tested.", "known_errors": "In our tests on 6 cases at interfaces, twice the area moved the lowest segregation energy by 0.04 eV on average (8% of the mean size, and at most 0.11 eV), and the change in the work of separation by 0.07 eV on average (8% of the mean size, and at most 0.18 eV). Harder searches on other potentials found a form over 0.05 eV lower, in the bulk or at the interface, in none of 20 random cases, and on the faces in 4 of 20. None of those tests had a compound wire or SiO2. ", "lab_check": "Too few measurements could be compared to pass or fail our segregation energies at interfaces. Against the only one, a loosely measured enthalpy at Al's interface with Al₂O₃, r²SCAN bound the guest too weakly, by 57% of the measured size.", "clean_interface": {"method": "r²SCAN", "surface_cells_of_wire_and_partner": [9, 1], "angle_between_their_shortest_lattice_vectors_deg": 0.0, "wire_strain_percent": 0, "partner_principal_strains_percent": [-0.3, -0.3], "wire_thickness_A": 14.0, "partner_thickness_A": 11.8, "wire_atoms_in_a_full_layer": 9, "wire_atoms_added_at_the_interface": -3, "wires_outer_layers": [{"atoms": 6, "spacing_from_the_partners_first_layer_A": 1.36}], "pairs_across_the_interface": {"Cu-N": {"shortest_A": 2.0, "within_2.44_A": {"pairs_per_nm2": 12.0, "mean_A": 2.01}}, "Cu-Si": {"shortest_A": 2.43, "within_2.92_A": {"pairs_per_nm2": 12.0, "mean_A": 2.51}}}, "work_of_separation_J_m2": 2.74, "parted_face": "The faces keep the interface's own arrangement or number of atoms, so they aren't both perfect.", "work_of_adhesion_against_a_perfect_face_J_m2": 2.17, "work_of_parting_one_layer_within_the_wire_J_m2": 2.68, "found_by": "learned potentials' searches over translations and the number of the wire's atoms, with the lowest forms relaxed in r²SCAN. The orientation and termination were chosen, and the interface was kept sharp."}, "in_the_perfect_crystal": [{"form": "in place of Cu", "r²SCAN": {"site_without_the_guest": {"neighbours": "12 Cu at a mean 2.53 Å", "Voronoi_volume_A3": 11.4}, "guest_to_neighbours_A": {"Cu": [2.56, 2.56, 2.56, 2.56, 2.56, 2.56, 2.56, 2.56, 2.56, 2.56, 2.56, 2.56]}, "guest_Voronoi_volume_A3": 11.9, "largest_move_of_the_host_A": 0.03, "guest_Bader_charge_e": -0.68, "guest_Hirshfeld_moment_muB": 0.0}, "PBEsol": {"guest_Hirshfeld_moment_muB": 0.0}, "RPBE": {"guest_Hirshfeld_moment_muB": 0.0}}], "at_the_interface": [{"form": "in place of Cu, 0.7 Å from the plane", "such_places_per_nm2": 6.02, "r²SCAN": {"site_without_the_guest": {"neighbours": "1 N at a mean 2.00 Å, 7 Cu at a mean 2.52 Å and 2 Si at a mean 2.69 Å", "Voronoi_volume_A3": 12.2}, "guest_to_neighbours_A": {"N": [2.09], "Si": [2.36], "Cu": [2.48, 2.5, 2.53, 2.55, 2.56, 2.63, 2.64]}, "guest_Voronoi_volume_A3": 12.6, "largest_move_of_the_host_A": 0.18, "guest_Bader_charge_e": -0.73, "guest_Hirshfeld_moment_muB": 0.0, "segregation_energy_eV": -0.31}, "PBEsol": {"guest_Hirshfeld_moment_muB": 0.0}, "RPBE": {"guest_Hirshfeld_moment_muB": 0.0}}, {"form": "in place of Cu, 2.7 Å from the plane", "such_places_per_nm2": 6.02, "r²SCAN": {"site_without_the_guest": {"neighbours": "11 Cu at a mean 2.53 Å", "Voronoi_volume_A3": 12.3}, "guest_to_neighbours_A": {"Cu": [2.44, 2.52, 2.52, 2.56, 2.56, 2.58, 2.6, 2.6, 2.6, 2.61, 2.61]}, "guest_Voronoi_volume_A3": 12.8, "largest_move_of_the_host_A": 0.1, "guest_Bader_charge_e": -0.65, "guest_Hirshfeld_moment_muB": 0.0, "segregation_energy_eV": -0.15}}, {"form": "in place of Cu, 2.7 Å from the plane (the tightest site)", "such_places_per_nm2": 6.02, "r²SCAN": {"site_without_the_guest": {"neighbours": "12 Cu at a mean 2.53 Å", "Voronoi_volume_A3": 11.4}, "guest_to_neighbours_A": {"Cu": [2.51, 2.53, 2.54, 2.54, 2.55, 2.56, 2.56, 2.56, 2.57, 2.58, 2.58, 2.59]}, "guest_Voronoi_volume_A3": 11.8, "largest_move_of_the_host_A": 0.08, "guest_Bader_charge_e": -0.72, "guest_Hirshfeld_moment_muB": 0.0, "segregation_energy_eV": -0.1}}, {"form": "in place of Cu, 0.7 Å from the plane", "such_places_per_nm2": 6.02, "r²SCAN": {"site_without_the_guest": {"neighbours": "1 N at a mean 2.01 Å, 7 Cu at a mean 2.57 Å and 3 Si at a mean 2.94 Å", "Voronoi_volume_A3": 12.8}, "guest_to_neighbours_A": {"N": [2.13], "Si": [2.42], "Cu": [2.45, 2.51, 2.54, 2.62, 2.63, 2.67, 2.77]}, "guest_Voronoi_volume_A3": 13.1, "largest_move_of_the_host_A": 0.28, "guest_Bader_charge_e": -0.55, "guest_Hirshfeld_moment_muB": 0.0, "segregation_energy_eV": 0.17}}, {"form": "in place of Cu, 2.8 Å from the plane (the roomiest site)", "such_places_per_nm2": 6.02, "r²SCAN": {"site_without_the_guest": {"neighbours": "10 Cu at a mean 2.51 Å", "Voronoi_volume_A3": 13.0}, "guest_to_neighbours_A": {"Cu": [2.51, 2.51, 2.53, 2.53, 2.53, 2.54, 2.55, 2.55, 2.56, 2.59]}, "guest_Voronoi_volume_A3": 13.4, "largest_move_of_the_host_A": 0.09, "guest_Bader_charge_e": -0.64, "guest_Hirshfeld_moment_muB": 0.0, "segregation_energy_eV": 0.35}}, {"form": "interstitial, 1.0 Å from the plane", "such_places_per_nm2": 2.01, "r²SCAN": {"nearest_site_of_the_clean_cell_A": 1.6, "guest_to_neighbours_A": {"N": [2.09], "Cu": [2.45, 2.45, 2.45, 2.73, 2.74, 2.74], "Si": [2.52, 2.52, 2.52]}, "guest_Voronoi_volume_A3": 13.2, "largest_move_of_the_host_A": 0.49, "guest_Bader_charge_e": -0.59, "guest_Hirshfeld_moment_muB": 0.0, "segregation_energy_eV": 0.95}}], "lowest_form": {"segregation_energy_eV": {"r²SCAN": -0.31, "PBEsol": -0.3, "RPBE": -0.32}, "agreement": "The methods agree on the sign. In r²SCAN, PBEsol and RPBE the interface binds the guest. They span 0.02 eV, or 6% of the largest."}, "cohesion": {"method": "The cell is parted between its two materials by 13 Å of vacuum, with a dipole correction, and relaxed. The change in the work of separation is the guest's energy on the faces less that in its lowest form at the interface (Rice and Wang's measure), so a positive one strengthens it and a negative one embrittles it. This is ideal brittle parting, with no plasticity, and it matters only as far as the guest gathers there. r²SCAN relaxed 5 of the potential's forms on the faces. Some places that would also draw an added Cu atom out of the perfect crystal aren't counted for an added guest. The two materials stay joined at the cell's second interface.", "lab_check": "This sort missed its lab check, of the sign of a guest's effect on adhesion. With the guest in the lowest form that counted on either face, r²SCAN (in some cases r²SCAN+rVV10) had the right sign in 12 of 13 cases where it lowers a measured adhesion, and in 6 of 11 where it raises one (3 of 11 before we found values on oxides' faces unsound, and stopped counting them). With the guest kept on the wire's face those were 9 of 13 and 9 of 11. Most of the measurements are loose, and a bare face can be far more reactive than a real one.", "doubts": ["Some of these results are doubtful; see the notes after them."], "with_the_guest_on_the_face_of_the_wire": {"form": "in place of Cu, 2.0 Å beneath the outermost plane of the face of Cu", "r²SCAN": {"site_without_the_guest": {"neighbours": "12 Cu at a mean 2.51 Å", "Voronoi_volume_A3": 11.2}, "guest_to_neighbours_A": {"Cu": [2.49, 2.5, 2.5, 2.54, 2.54, 2.55, 2.56, 2.56, 2.56, 2.58, 2.59, 2.59]}, "guest_Voronoi_volume_A3": 11.7, "largest_move_of_the_host_A": 0.08, "guest_Bader_charge_e": -0.67, "guest_Hirshfeld_moment_muB": 0.0, "change_in_work_function_eV": 0.03, "segregation_energy_eV": 0.06}, "PBEsol": {"guest_Hirshfeld_moment_muB": 0.0}, "RPBE": {"guest_Hirshfeld_moment_muB": 0.0}, "change_in_work_of_separation_eV_per_guest": {"r²SCAN": 0.38, "PBEsol": 0.37, "RPBE": 0.36}, "at_this_coverage": {"r²SCAN": {"J_m2": 0.12, "percent_of_the_clean_work": 4.5}}, "agreement": "The methods agree on the sign. In r²SCAN, PBEsol and RPBE it raises the work of separation of the interface. They span 0.02 eV, or 5% of the largest."}, "with_the_guest_on_the_face_of_the_other_material": {"form": "added, 0.2 Å beyond the outermost plane of the face of Si3N4", "r²SCAN": {"guest_to_neighbours_A": {"N": [2.0, 2.26, 2.34], "Si": [2.41, 2.42]}, "largest_move_of_the_host_A": 0.42, "guest_Bader_charge_e": 0.18, "guest_Hirshfeld_moment_muB": 0.76, "change_in_work_function_eV": 0.0, "segregation_energy_eV": 1.2}, "PBEsol": {"guest_Hirshfeld_moment_muB": 0.67}, "RPBE": {"guest_Hirshfeld_moment_muB": 0.73}, "change_in_work_of_separation_eV_per_guest": {"r²SCAN": 1.51, "PBEsol": 1.43, "RPBE": 1.82}, "at_this_coverage": {"r²SCAN": {"J_m2": 0.49, "percent_of_the_clean_work": 17.7}}, "agreement": "The methods agree on the sign. In r²SCAN, PBEsol and RPBE it raises the work of this parting, which isn't the easiest. They span 0.39 eV, or 21% of the largest."}, "notes_on_the_results": {"doubts": ["The clean Cu parts more easily within itself, so this isn't where the joint would break, and its own atoms may also gain by staying on the other face.", "So its faces are metastable, and the value of a guest that disturbs them is unsure by up to about 0.7 eV.", "The bare Si3N4 is rough and soft. "]}}, "structure": {"about": "The lowest form at the interface, relaxed in r²SCAN, in Å, from the guest outwards. The interface is normal to z.", "cell": [[7.585, 0.0, 0.0], [-3.792, 6.569, 0.0], [0.0, 0.0, 25.863]], "atoms": "Ir 0.00 0.00 0.00; N 0.03 1.47 1.48; Si -0.97 -1.65 1.39; Cu -1.18 0.86 -2.01; Cu 0.13 -1.41 -2.06; Cu -2.53 0.15 0.04; Cu 1.53 -2.05 0.04; Cu 2.54 0.30 0.04; Cu 1.39 0.87 -2.05; Cu -1.05 2.42 0.06; Si 1.67 2.08 1.41; Si -0.82 0.91 2.90; N 0.32 -2.82 1.46; N -0.99 -0.81 2.93; Cu -2.37 -1.33 -2.01; Cu 2.68 -1.33 -1.98; Cu 0.13 3.07 -2.04; N -2.41 1.57 2.80; N 3.78 -0.45 1.44; N 2.41 1.57 2.91; Cu -1.13 -0.60 -4.08; Cu -3.68 0.89 -2.02; Cu -2.39 3.02 -2.00; Cu 1.40 -0.62 -4.08; Cu 0.12 1.58 -4.09; Si 3.57 -2.17 1.40; Cu -3.76 2.40 0.02; Si 1.18 -3.28 2.88; N 0.01 1.36 4.36; N 2.77 -2.59 2.91; Si -3.79 0.53 2.87; Si -1.01 -1.77 4.35; Cu 0.14 -2.82 -4.11; Cu -2.40 1.58 -4.09; Si 1.59 2.06 4.36; Cu 2.66 1.58 -4.11; N 0.39 -2.79 4.35; Cu 2.65 -2.79 -4.08; Cu 3.92 -0.61 -4.05; N 3.77 -0.39 4.34; Si -0.81 0.89 5.81; N -0.99 -0.83 5.81; N 5.22 -2.75 1.26; Si 3.60 -2.12 4.35; Cu 0.14 0.12 -6.14; Cu -4.95 3.03 -2.06; N -2.40 1.57 5.79; N 2.40 1.56 5.81; Cu -1.14 -2.07 -6.14; Cu -2.39 0.11 -6.14; Cu 1.40 -2.07 -6.14; Cu -1.13 2.32 -6.16; Cu 2.66 0.12 -6.14; Cu 1.39 2.32 -6.14; Si 1.20 -3.28 5.80; N 2.78 -2.57 5.81; Si -3.79 0.55 5.80; Cu 5.18 -2.79 -4.07; N 5.19 -2.80 4.32; N 0.02 1.34 7.26; Cu -3.66 2.30 -6.17; Si -1.01 -1.78 7.27; Cu 3.93 -2.07 -6.13; Si 1.60 2.05 7.27; N 0.39 -2.79 7.26; N 3.78 -0.40 7.25; Cu 0.13 -1.34 -8.18; Cu -1.12 0.85 -8.20; Cu 1.40 0.85 -8.19; Si 3.61 -2.12 7.27; Cu -2.39 -1.36 -8.23; Cu 2.67 -1.35 -8.18; Cu 0.15 3.05 -8.23; Si -0.81 0.88 8.71; N -0.99 -0.84 8.72; Cu -3.66 0.83 -8.20; Cu -2.40 3.05 -8.20; N 2.40 1.56 8.72; N -2.39 1.57 8.73; N 5.19 -2.80 7.27; Si 1.21 -3.28 8.71; Si -3.78 0.55 8.70; N 2.78 -2.57 8.72; Cu -4.94 3.05 -8.23; N 0.03 1.35 10.15; Cu 1.40 -0.62 -10.20; Cu -1.14 -0.63 -10.26; Cu 0.18 1.59 -10.24; Si -1.01 -1.77 10.20; Si 1.61 2.05 10.20; N 0.38 -2.79 10.15; Cu 0.10 -2.78 -10.25; Cu -2.39 1.58 -10.23; Cu 2.66 1.59 -10.26; N 3.79 -0.41 10.15; Cu 2.68 -2.81 -10.26; Cu 3.92 -0.66 -10.24; Si 3.61 -2.13 10.20; Si -0.77 0.86 11.59; N -0.99 -0.82 11.63; N 5.19 -2.81 10.23; N -2.39 1.57 11.59; N 2.42 1.56 11.63; Cu 5.19 -2.80 -10.53; Si 1.21 -3.24 11.59; Si -3.81 0.53 11.59; Cu 0.18 0.15 -12.22; N 2.78 -2.58 11.63; Cu 1.35 -2.05 -12.22; Cu -1.02 2.25 -12.24; Cu -2.49 0.05 -12.24; Cu 2.67 0.06 -12.22; Cu -1.10 -1.98 -12.59; Cu 1.47 2.23 -12.59; Cu -3.66 2.42 -12.24; Cu 3.83 -2.10 -12.59"}, "run_times": ["relaxations with the learned potential PET-MAD, which propose the guest's sites, 3 runs (108 to 116 atoms): 134 to 183 s each on 16 vCPUs (AMD EPYC, Intel Xeon).", "r²SCAN relaxation, 20 runs (108 to 117 atoms): 110 to 1,278 s each on 8 vCPUs (AMD EPYC, Intel Xeon).", "r²SCAN single point, with a search for lower electronic states, in the DFT code, 2 runs (108 to 116 atoms): 44 to 45 s each on one H100.", "r²SCAN single point, with a search for lower electronic states, in the DFT code, 13 runs (108 to 117 atoms): 544 to 2,327 s each on 16 vCPUs (AMD EPYC, AMD EPYC 9755, Intel Xeon).", "PBEsol stresses of the perfect crystal, for its lattice, in the DFT code (1 atoms): 4 s on 16 vCPUs (AMD EPYC).", "PBEsol single point, with a search for lower electronic states, in the DFT code, 2 runs (108 to 116 atoms): 317 to 380 s each on 16 vCPUs (AMD EPYC, Intel Xeon).", "PBEsol single point, with a search for lower electronic states, in the DFT code, 6 runs (108 to 117 atoms): 19 to 36 s each on one H100.", "RPBE stresses of the perfect crystal, for its lattice, in the DFT code (1 atoms): 5 s on 16 vCPUs (AMD EPYC).", "RPBE single point, with a search for lower electronic states, in the DFT code, 2 runs (108 to 116 atoms): 414 to 652 s each on 16 vCPUs (AMD EPYC 9755, Intel Xeon).", "RPBE single point, with a search for lower electronic states, in the DFT code, 6 runs (108 to 117 atoms): 19 to 42 s each on one H100.", "r²SCAN relaxation (117 atoms): 1,389 s on 16 vCPUs (Intel Xeon)."]}